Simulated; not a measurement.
{"formula": "SrDy2S4", "space_group": "Pnma", "property": "Bader charges", "method": {"name": "r²SCAN, with Bader's analysis of the density", "program": "our DFT code", "known_error": "In our tests on ten compounds of lanthanides with 4f in the core, our DFT code's charge on the lanthanide was 0.03 to 0.08 e higher than VASP's, and no other element's differed by more."}, "notes": ["A Bader charge is not an oxidation state: in a salt it's usually smaller, and in an alloy it also counts how the atoms share the space.", "Our own script averages the atoms' charges, and gives any maximum of the density on a bond between two like atoms of a non-metal or metalloid to those atoms.", "The remaining notes are on the crystal's structure and ground state.", "Dy is calculated as trivalent, with its 4f electrons held in the core, so their moment and levels are left out. Its PAW file is pslibrary's, regenerated with an added f projector that was set by agreement with VASP.", "The gap in r²SCAN is usually too narrow, but the 4f levels that are left out, above all Pr's and Tb's, can really lie inside a wide gap, and make the real one narrower still."], "structure": {"cell": {"a": 12.018, "b": 3.986, "c": 14.331}, "sites": [["Sr", "4c", 0.2421, 0.25, 0.1619], ["Dy", "4c", 0.0674, 0.25, 0.3897], ["Dy", "4c", 0.0813, 0.25, 0.8992], ["S", "4c", 0.0859, 0.25, 0.5783], ["S", "4c", 0.2929, 0.25, 0.8259], ["S", "4c", 0.3704, 0.25, 0.5272], ["S", "4c", 0.4767, 0.25, 0.284]], "relaxed_in": "r²SCAN", "starting_structure": "a calculated one from the Materials Project"}, "values": {"mean_charges_e": {"Sr": 1.56, "Dy": 1.97, "S": -1.38}, "mean_basin_volumes_Å3": {"Sr": 18.9, "Dy": 15.7, "S": 30.4}}, "ground_state": {"method": "r²SCAN", "program": "our DFT code", "energy_above_hull_meV_per_atom": 0, "magnetic_order_without_4f_moments": "none"}, "run_times": {"this_property": ["Our DFT code, r²SCAN single point with Bader charges (28 atoms, 56 k-points): 23 s on 16 vCPUs (AMD EPYC)."]}}